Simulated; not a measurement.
{"material": "amorphous C₆₉Si₂₂H₉ at 2.725 g/cm³", "family": "covalent amorphous films", "design": {"base": "C", "second": "Si", "second_percent": 22, "third": "H", "third_percent": 9, "fourth": null, "fourth_percent": 0, "packing": 98}, "nominal_atomic_percent": {"C": 69.0, "H": 9.0, "Si": 22.0}, "method": "Learned potentials (NEPs) cooled 6 melts of about 109 atoms (starting temperature 4000 K) at 8.8 to 35 K/ps, at the design's density. Of several coolings of each, the amorphous one of lowest energy was annealed by the learned potential PET-MAD. The amorphous ones were 5 from NEP89. r²SCAN+rVV10 then relaxed each glass's atoms at 0 K. Springs hindered gas molecules from forming while it was hot, and where there is Si they also hinder any O from bonding to C or H. The density is an input. So fast a quench leaves far more dangling bonds than a real film has, and the composition may really crystallise or unmix. VASP then calculated the cells in r²SCAN+rVV10 at one k-point, without spin. A cell counts as relaxed if no force is over 0.15 eV/Å. A learned potential proposes how the ions follow a strain or a field, and directions in which it slides are pinned. That can leave one cell's modulus a fifth too high. The moduli are Voigt's averages, an upper bound. Neighbours are counted within 0.4 Å of the sum of their covalent radii but not across four-membered rings, and their means are over the atoms other than hydrogen. The mean bond length averages each kind of bond's median, and leaves out bonds to hydrogen. The formation energy is from the elements' crystals and molecules, whose runs had their own cutoff and k-meshes, with no correction. The electrons' responses are plain r²SCAN's. The spectrum is of independent electrons on a finer mesh, with the empty bands raised by HSE06's shift. The index is at 633 nm, from ε∞ in a finite field, with that spectrum's dispersion. A defect's absorption can pull a cell's index below √ε∞.", "check_against_measurements": {"summary": "Against measurements on deposited films, at their measured densities, this method's mean error, and its root-mean-square error in a change, were: Young's modulus 15% high and 31% (9 cases, and 4 with no value); index 31% high and 76% (10 cases, and 7 with no value); dielectric constant κ 4% low and 23% (13 cases, and 1 with no value). Over amorphous materials of all sorts, they were 1% high and 2% for 50 bond lengths, and 1% high and 13% for 53 coordination numbers. The index did no better than predicting no change. No formation energy or thermal conductivity was compared.", "properties": {"Young's modulus": {"bar": "missed, with an error in a change of 31%, against a bar of 22% and 143% for predicting no change", "least_change_taken_as_resolved": "37%"}, "dielectric constant κ": {"bar": "missed, with an error in a change of 23%, against a bar of 15% and 40% for predicting no change", "least_change_taken_as_resolved": "27%"}, "mean bond length": {"bar": "missed, with an error in a change of 2.7% among films, against a bar of 2% and 22% for predicting no change", "least_change_taken_as_resolved": "4%"}, "mean coordination number": {"bar": "missed, with an error in a change of 13% (15% among films), against a bar of 10% and 69% for predicting no change", "least_change_taken_as_resolved": "17%"}}, "failed": {"refractive index": "an error in a change of 76%, against a bar of 3.5% and 18% for predicting no change"}}, "caution": "Some of these results are doubtful; see the notes after them.", "density_g_per_cm3": {"mean": 2.725, "standard_error": 0.0, "cells": 5}, "youngs_modulus_gpa": {"mean": 290.615, "standard_error": 6.994, "cells": 5}, "mean_coordination": {"mean": 3.63, "standard_error": 0.018, "cells": 5}, "mean_bond_length_angstrom": {"mean": 1.717, "standard_error": 0.006, "cells": 5}, "formation_energy_ev_per_atom": {"mean": 0.458, "standard_error": 0.008, "cells": 5}, "pressure_gpa": {"mean": 7.303, "standard_error": 1.555, "cells": 5}, "reuss_lower_bound_on_youngs_modulus_gpa": 273.591, "neighbours": {"C": {"C": {"number": 2.637, "median_distance_angstrom": 1.486}, "H": {"number": 0.119, "median_distance_angstrom": 1.093}, "Si": {"number": 0.724, "median_distance_angstrom": 1.888}}, "H": {"C": {"number": 0.9, "median_distance_angstrom": 1.093}, "Si": {"number": 0.1, "median_distance_angstrom": 1.49}}, "Si": {"C": {"number": 2.275, "median_distance_angstrom": 1.888}, "H": {"number": 0.042, "median_distance_angstrom": 1.49}, "Si": {"number": 1.783, "median_distance_angstrom": 2.347}}}, "notes_on_the_results": {"remarks": ["1 of the 6 melts ended with crystallites or stacked layers, and is left out.", "Cell 1 gave no response to a field. The electrons didn't reach self-consistency.", "Cell 2 gave no response to a field. Its ε∞ was very uneven or far too large, as a level in the gap can make it, and is left out.", "Cell 3 gave no response to a field. Its gap in r²SCAN is under 0.25 eV, which is too narrow for a finite field.", "HSE06's highest filled and lowest empty levels at Γ, which may be a defect's, lie 0.60, 0.56, 0.23 eV apart in the cells. It puts the six levels on each side of the gap 0.49 eV further apart, on average, than r²SCAN does."]}, "run_times": ["melt and quenches on learned NEPs in LAMMPS, and an anneal on PET-MAD-S 1.6, 6 runs (109 to 110 atoms): 4,084 to 6,989 s each on 4 vCPUs (AMD EPYC, Intel Xeon).", "r²SCAN+rVV10 relaxation in VASP, 5 runs (109 to 110 atoms): 399 to 1,020 s each on 16 vCPUs (AMD EPYC).", "r²SCAN response to a field in VASP, with no result, 2 runs: 47 to 3,290 s each on 16 vCPUs (AMD EPYC).", "r²SCAN+rVV10 elastic constants in VASP, 5 runs (109 to 110 atoms): 341 to 798 s each on 16 vCPUs (AMD EPYC, Intel Xeon).", "HSE06 levels in VASP, 3 runs (109 to 110 atoms): 96 to 848 s each on 16 vCPUs (AMD EPYC).", "r²SCAN optical spectrum in VASP, 3 runs (109 to 110 atoms): 223 to 303 s each on 16 vCPUs (AMD EPYC, Intel Xeon).", "r²SCAN response to a field in VASP (109 atoms): 1,704 s on 16 vCPUs (AMD EPYC).", "r²SCAN+rVV10 force constants in VASP (109 atoms): 478 s on 16 vCPUs (AMD EPYC)."]}